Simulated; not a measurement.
{"formula": "LiBeBO3", "space_group": "P-1", "property": "band gap under pressure", "method": {"name": "r²SCAN, from cells of slightly less and more volume with the shape and atoms relaxed, at 0 K", "program": "dft", "known_error": "In our tests of r²SCAN on nine mostly stiff crystals without moments, the gap's dE/d ln V was on average 1.0 eV from the measured one and its dE/dP 7 meV per GPa, though a soft crystal's error per GPa can be many times that."}, "notes": ["The remaining notes are on the crystal's structure and ground state.", "The gap in r²SCAN is typically 20 to 30% too narrow, by our tests."], "structure": {"cell": {"a": 4.605, "b": 4.667, "c": 5.851, "alpha": 68.27, "beta": 72.17, "gamma": 61.12}, "sites": [["Li", "2i", 0.2441, 0.1299, 0.1617], ["Be", "2i", 0.142, 0.2733, 0.6568], ["B", "2i", 0.4293, 0.598, 0.7313], ["O", "2i", 0.1692, 0.9016, 0.7404], ["O", "2i", 0.2434, 0.4224, 0.3398], ["O", "2i", 0.3755, 0.3108, 0.7927]], "relaxed_in": "r²SCAN", "starting_structure": "a measured one from the Crystallography Open Database"}, "values": {"gap_slope_with_pressure_meV_per_GPa": 85.7, "gap_slope_with_log_volume_eV": -7.44, "least_direct_gap_slope_with_log_volume_eV": -6.64, "hydrostatic_bulk_modulus_GPa": 86.8}, "ground_state": {"method": "r²SCAN", "program": "dft", "energy_above_hull_meV_per_atom": 10, "band_gap_eV": 6.98, "magnetic_order": "none"}, "notes_on_the_results": {"notes": ["With 2% less and more volume (steps of 0.02 in ln V), and the shape and atoms relaxed, the pressure changes by +1.82 and −1.65 GPa, which is a bulk modulus of 86.8 GPa. Each 1% of volume changes a by 0.06%, b by 0.13% and c by 0.72%, and the angles too.", "The r²SCAN gap changes by +147 meV when squeezed and by −150 meV when stretched, so dE/d ln V is −7.44 eV and dE/dP is 85.7 meV per GPa.", "The least direct gap changes by +129 meV when squeezed and by −136 meV when stretched, so its dE/d ln V is −6.64 eV and its dE/dP is 76.4 meV per GPa."]}, "run_times": {"this_property": ["r²SCAN relaxation in a fixed cell, 9 runs (12 atoms, 384 k-points): from 8 s (1 step) to 16 s (5 steps) on 16 vCPUs (AMD EPYC), summing to 2.1 min.", "r²SCAN single point with band energies, 3 runs (12 atoms, 100 k-points): from 5 s (bands at 128 k-points) to 6 s (bands at 154 k-points) on 16 vCPUs (AMD EPYC), summing to 16 s.", "Together these used 37 vCPU-minutes."]}}